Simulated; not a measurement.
{"formula": "Cd2SnSiP4", "space_group": "I-4", "property": "point defect", "of": {"defect": "Si on Sn's site"}, "method": {"name": "r²SCAN supercell at one k-point, searched from several starting structures in PBEsol, corrected for its size, and set against HSE06's band edges", "program": "VASP 6.6.1, with our DFT code for the band edges and the permittivity, and pydefect 0.10.1 for the correction", "known_error": "This sort of defect wasn't checked systematically, but donors' levels deeper than 0.1 eV were 0.4 eV from measured ones on average, and anion vacancies' 0.6 eV; formation energies were 0.5 eV off for Schottky and Frenkel pairs, nearly all in halides, and a like calculation of neutral oxygen vacancies was 0.8 eV off."}, "notes": ["Charges from +2 to −2 were calculated, in a supercell of 48 atoms whose images lie 10.7 Å apart. There, at one mean-value k-point, away from Γ, VASP relaxed 18 defect structures with PBEsol, and then, with r²SCAN, the best at each charge that the defect held. A relaxation stops, often at its first step in the second functional, once it is predicted to gain under 4 meV more in the first or 8 meV in the second, and that gain is counted. One that runs out of steps may have up to 50 meV left. The size correction (after Kumagai and Oba) uses a static permittivity of 12.7 to 13.0 by axis.", "An electron that might trap itself beside it wasn't sought. Only the nearest neighbours are listed, so longer bonds may be left out.", "The remaining notes are on the crystal's structure and ground state.", "The gap in r²SCAN is typically 20 to 30% too narrow, by our tests."], "caution": "Some of these results are doubtful; see the notes after them.", "structure": {"cell": {"a": 5.81, "c": 11.054}, "sites": [["Cd", "2a", 0, 0, 0], ["Cd", "2c", 0, 0.5, 0.25], ["Sn", "2b", 0, 0, 0.5], ["Si", "2d", 0, 0.5, 0.75], ["P", "8g", 0.2231, 0.2709, 0.6338]], "relaxed_in": "r²SCAN", "starting_structure": "a calculated one, made by putting other elements into a structure from the Materials Project or the Crystallography Open Database and relaxing it with the learned potential PET-OMat"}, "values": {"host_band_gap_eV": 1.95, "stable_charges": [0], "transition_levels": [], "formation_energy_with_fermi_level_at_valence_band_top_eV": {"+2": 0.72, "0": 0.18}, "formation_energy_with_fermi_level_in_mid_gap_eV": 0.18, "growth_for_these_energies": {"favours_the_defect": "most", "chemical_potentials_from_elements_at_0_K_eV": {"Si": -0.45, "Sn": 0.0}, "in_equilibrium_with": ["solid CdSiP₂ from the Materials Project", "solid CdSnP₂ from the Materials Project"]}}, "ground_state": {"method": "r²SCAN", "program": "our DFT code", "energy_above_hull_meV_per_atom": 4, "magnetic_order": "none"}, "notes_on_the_results": {"notes": ["Aligned by the mean electrostatic potential, HSE06's valence-band top lies 0.27 eV below r²SCAN's, and its conduction-band bottom 0.11 eV above r²SCAN's, whose gap is 1.57 eV with the supercell's settings. These values leave out spin–orbit coupling, which hardly changes the ground state's gap. Unless it is said below, a deep level stays put while those edges move, so its depth changes by that edge's shift.", "The defect is neutral at every Fermi level, with no level in the gap. No positive state was found to be stable in the gap (though the crossing (+2/0) lies only 0.27 eV inside the valence band).", "At a charge of 0, it has 4 P at 2.29 Å, where Sn had 4 P at 2.52 Å.", "At a charge of +2 it or the atoms near it can rearrange, but the best such structure that was found misses being stable by 0.54 eV where it comes nearest: it has 4 P at 2.23 to 2.28 Å, where Sn had 4 P at 2.52 Å, and lies 0.4 Å off the site, and 2 P atoms have moved 0.9 Å off their sites, and two P have formed a bond of 2.25 Å.", "These energies put the crystal 4 meV per atom above its competing phases of other formulas, which is within the functional's error, so it is taken as level with them, which narrows the chemical potentials' range or fixes them.", "With the Fermi level at the valence-band top, the formation energy is 5.39 eV at a charge of −2. By these runs that charge is never stable, and in a larger cell the defect may not keep it."]}, "run_times": {"this_property": ["Our DFT code, r²SCAN single point (8 atoms, 4×4×4 k-mesh): 9 s on 4 vCPUs (AMD EPYC).", "Our DFT code, HSE06 single point with band energies (8 atoms, 4×4×4 k-mesh, bands at 2 k-points): 47 s on 16 vCPUs (AMD EPYC).", "Our DFT code, r²SCAN single point with band energies (8 atoms, 5×5×5 k-mesh, bands at 4 k-points): 9 s on 4 vCPUs (AMD EPYC).", "Our DFT code, r²SCAN DFPT Γ-point phonons, permittivity and Born charges with their ground state (8 atoms, 75 k-points, 7×7×7 k-mesh for the density and further k-points of its own for the field's response): 45 s on 16 vCPUs (AMD EPYC).", "pydefect, finite-size charge corrections, 15 runs: 2 to 3 s each on 4 vCPUs (AMD EPYC), summing to 35 s.", "Its runs, timed or not, include those on the perfect crystal, and any on an element, but not those behind its hull of competing phases."]}}